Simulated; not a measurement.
{"property": "hyperfine couplings of a paramagnetic defect, as ESR and ENDOR would see them", "host": "wurtzite GaN", "formula": "GaN", "defect": "Mg on a site of Ga next to Mn on a site of Ga", "symbol": "Mg_Ga–Mn_Ga", "charge": 1, "spin_S": "1", "method": "Every coupling is calculated by DFT, and not measured, in the plane-wave PAW program VASP 6.6.1 (a patched build), with the tensors as in Szász, Hornos, Marsman and Gali (Phys. Rev. B 88, 075202). Each is under its method's name: the screened hybrid HSE06; DD-PBE0, an unscreened hybrid with a share of 1/ε∞ = 0.184 of exact exchange (with ε∞ from r²SCAN in our DFT code); the meta-GGA r²SCAN; or the GGA PBEsol. With less exact exchange a trapped carrier tends to spread further. The cell has 156 sites, on r²SCAN's lattice from our DFT code, with the Γ point alone, a cutoff of 405 eV and the PAW files Ga_d_GW, Mg_pv, Mn_pv and N. The starting structure and the spin came from an earlier search over sites, shapes and spins, in r²SCAN and HSE06 in our DFT code. HSE06 relaxed it at that spin, aiming at forces under 0.05 eV/Å. Each method was then made self-consistent at that one structure and spin, from HSE06's orbitals. To show the one k-point's error, which is probably smaller in the hybrids, PBEsol was also run on a 2×2×2 Monkhorst–Pack mesh. The contact term includes VASP's perturbative term for the core's polarisation at Mn and N, which VASP finds with a GGA's potential in every method. It leaves out the frozen core's polarisation at Ga and Mg. No zero-field splitting is given, since this method can't give one for spins on heavier atoms or on separate anions. The calculation is scalar-relativistic, with no spin–orbit coupling, and so has no g shift and no orbital term. It has no vibrations either. Nuclear spins, moments and abundances are from EasySpin's table, after Stone (IAEA INDC(NDS)-0658 and 0650).", "lab_check": "For transition-metal guests' own nuclei, the method missed its check against 28 measured couplings: HSE06's median error in a coupling's size was 39%, with 8 within 30%. DD-PBE0's was 39%, r²SCAN's 51% and PBEsol's 48%. Even the 16 d³ and d⁵ ions of V to Fe, which have little orbital moment, were all too small in size in HSE06, by 30 to 57%. The 5 d⁷ and d⁸ ions of Co, Ni and Cu, whose orbital term is left out, were all too large, by 15 to 216%. For nuclei other than transition-metal guests' own, the method passed its check against 73 measured couplings of 45 centres: HSE06's median error in a coupling's size was 7%, with 65 within 30%. DD-PBE0's was 7%, r²SCAN's 10% and PBEsol's 19%. HSE06's median error in 16 measured quadrupole couplings' sizes was 8%, and 58 of 71 centres had the point group of their source's model. Signs weren't checked, and many of the measured values were read from abstracts or from others' tables. Another 8 measured centres have no finished calculation.", "known_error": "In tests in HSE06 on a few centres, the largest coupling of the atom with the most spin changed by up to 7% in a cell twice as large (5 centres, in SiC, AlN, Si₃N₄ and HfO₂), by up to 3% with a higher cutoff and finer grids (9 centres), and by under 1% when relaxed further (10). In the first two of those tests, weaker couplings changed by up to 11% and 6%. All of those were at the Γ point. For five more centres in smaller cells of InGaZnO₄, In₂O₃ and ZnO, three of them at a mean-value point, the higher cutoff and finer grids changed none by over 4%. In narrower gaps the spin reaches further, and the errors are larger: for Se⁺ in Si, in PBEsol, 512 sites on a mesh changed the nearest Si's coupling by about 20%, and a weaker one by over a factor of two. Each PAW file was tested on a few small radicals or free ions, against all-electron X2C in PySCF in the same functional, with the coupling's operator by our own code. Each isotope below has VASP's error in a for the worst test with s-like spin, and for the worst with pure p or d spin, whose a comes from polarisation alone, where there was such a test. Those errors are percentages of the all-electron HSE06 value, and a positive one lies on the side away from zero. With p or d spin, much of r²SCAN's and PBEsol's difference from HSE06 in a is this error in the core's treatment, so b and the atoms' spins compare the functionals more fairly. The field gradients weren't tested in that way. Quadrupole couplings of B, Zn, Ga, Ge and In may be somewhat off. Searching 61 defects again, with three times the random moves, found a lower state at 7 of their 183 stable charges (4%).", "definitions": "Couplings are for H = S·A·I, with the state's whole spin S, and include the sign of the isotope's magnetic moment. The isotropic part a is the contact term. The axial part b is half of the dipolar principal value of largest size, so an axial tensor has a + 2b along its axis and a − b across it. At g = 2, 28.0 MHz splits a line by 1 mT. Vzz is the electric field gradient's principal value of largest size, and η is |Vxx − Vyy|/|Vzz|. In the methods other than HSE06, b and Vzz are from the principal values whose axes lie nearest to HSE06's. An atom's spin is the net spin, in electrons, of all the space that is nearer to it than to any other atom, so a vacancy's is shared among its neighbours. The parts by angular momentum are those within its PAW sphere, which misses much of a diffuse orbital and can take in some of a neighbour's. Places are in Å from the defect's middle. They and the axes are in the Cartesian frame of the primitive cell below. A small v is a vacancy.", "notes": ["Spin lies in the d shell of Mn. Except in high-spin d⁵ and octahedral d³, the missing orbital term can change its couplings by up to a factor of three, or even their sign."], "structure_in_HSE06": {"in_words": "One Mg lies on a 4-fold site of Ga, with 4 N at 2.02 to 2.14 Å. One Mn lies on a 4-fold site of Ga, with 4 N at 1.76 to 1.82 Å. Those two atoms are 3.19 Å apart.", "atoms_as_element_x_y_z_spin": ["Mg 0.00 -0.94 1.29 0.00", "Mn 0.00 0.94 -1.29 2.21", "N 0.00 1.04 0.47 -0.05", "N 0.00 -0.78 -1.86 -0.08", "N 1.49 1.80 -1.89 -0.07", "N -1.49 1.80 -1.89 -0.07", "N 1.68 -1.87 0.65 0.00", "N -1.67 -1.87 0.65 0.00", "N 0.00 -0.90 3.32 0.00"]}, "spin_on_all_atoms_by_element": {"HSE06": {"Ga": 0.1, "Mg": 0.0, "Mn": 2.21, "N": -0.31}, "DD-PBE0": {"Ga": 0.1, "Mg": 0.01, "Mn": 2.06, "N": -0.17}, "r²SCAN": {"Ga": 0.11, "Mg": 0.01, "Mn": 1.96, "N": -0.07}, "PBEsol": {"Ga": 0.12, "Mg": 0.01, "Mn": 1.76, "N": 0.11}, "PBEsol on the mesh": {"Ga": 0.12, "Mg": 0.01, "Mn": 1.74, "N": 0.13}}, "isotopes": {"⁵⁵Mn": {"I": "5/2", "γ/2π_MHz/T": 10.529, "Q_barn": 0.33, "natural_abundance_percent": 100.0, "tests_on_radicals": {"with pure d spin": {"all_electron_a_in_HSE06_MHz": -291, "VASP's_error_percent": {"HSE06": -9, "r²SCAN": 13, "PBEsol": 0}}}}, "²⁵Mg": {"I": "5/2", "γ/2π_MHz/T": -2.608, "Q_barn": 0.199, "natural_abundance_percent": 10.0, "tests_on_radicals": {"with s-like spin": {"all_electron_a_in_HSE06_MHz": -177, "VASP's_error_percent": {"HSE06": 0, "r²SCAN": -6, "PBEsol": 0}}, "VASP's_error_in_b_in_HSE06_percent": 1}}, "⁶⁹Ga": {"I": "3/2", "γ/2π_MHz/T": 10.248, "Q_barn": 0.171, "natural_abundance_percent": 60.108, "tests_on_radicals": {"with s-like spin": {"all_electron_a_in_HSE06_MHz": 1783, "VASP's_error_percent": {"HSE06": -1, "r²SCAN": -3, "PBEsol": 0}}, "with pure p spin": {"all_electron_a_in_HSE06_MHz": -310, "VASP's_error_percent": {"HSE06": 22, "r²SCAN": 31, "PBEsol": 5}}, "VASP's_error_in_b_in_HSE06_percent": -2}}, "¹⁴N": {"I": "1", "γ/2π_MHz/T": 3.078, "Q_barn": 0.02044, "natural_abundance_percent": 99.632, "tests_on_radicals": {"with s-like spin": {"all_electron_a_in_HSE06_MHz": 127, "VASP's_error_percent": {"HSE06": 2, "r²SCAN": 13, "PBEsol": 5}}, "with pure p spin": {"all_electron_a_in_HSE06_MHz": 26.2, "VASP's_error_percent": {"HSE06": 6, "r²SCAN": 67, "PBEsol": 22}}, "VASP's_error_in_b_in_HSE06_percent": 3}}}, "about_the_shells": "No symmetry was imposed on the runs. The approximate point group has those of the crystal's operations that keep the nearby atoms within 0.07 Å (0.2 Å in a flexible network, if its bonds match), and the main spins and their couplings within 15%, in HSE06 or on a mesh if one was run. Spins and tensors are averaged over it, since the supercell and its k-point often have less symmetry than the defect. Where they split like nuclei by more than that, the group found is too low. A shell is the nuclei of one element that lie about as far from the defect's middle and whose principal values match within about 5% of the largest, by symmetry or by chance. Its values are their mean, and its place, neighbours and axis are those of one of them. Only the defect's own atoms, those with the most spin and the most strongly coupled are given, and none that lies nearly as close to the defect's image in the next cell. The values are for one frozen structure, whose spin can be gathered on fewer atoms than ESR finds. A real centre that hops or tunnels between like distortions shows their average, and one on another of the host's sites may differ.", "approximate_point_group": "Cs", "shells": [{"nucleus": "⁵⁵Mn", "count": 1, "role": "the defect's own and the one with the most spin in HSE06", "place_Å": "0.00 0.94 -1.29", "neighbours": "4 N at 1.76 to 1.82 Å", "spin_on_each_atom": {"HSE06": 2.207, "DD-PBE0": 2.062, "r²SCAN": 1.955, "PBEsol": 1.758, "PBEsol on the mesh": 1.744}, "spin_in_its_sphere_in_HSE06": {"s": 0.016, "p": -0.008, "d": 2.171}, "isotropic_a_MHz": {"HSE06": -72.4, "DD-PBE0": -77.9, "r²SCAN": -57.8, "PBEsol": -83.9, "PBEsol on the mesh": -83.4}, "core's_part_of_a_in_HSE06_MHz": -272, "axial_b_MHz": {"HSE06": 11.4, "DD-PBE0": 11.6, "r²SCAN": 10.6, "PBEsol": 11.5, "PBEsol on the mesh": 11.8}, "principal_values_in_HSE06_MHz": [-95.1, -72.5, -49.6], "quadrupole_coupling_eQVzz/h_MHz": {"HSE06": 8.72, "DD-PBE0": 8.42, "r²SCAN": 8.28, "PBEsol": 7.57, "PBEsol on the mesh": 7.78}, "η_in_HSE06": 0.47}, {"nucleus": "²⁵Mg", "count": 1, "role": "the defect's own", "place_Å": "0.00 -0.94 1.29", "from_the_nearest_atom_with_the_most_spin_Å": 3.19, "neighbours": "4 N at 2.02 to 2.14 Å", "spin_on_each_atom": {"HSE06": 0.004, "DD-PBE0": 0.005, "r²SCAN": 0.005, "PBEsol": 0.007, "PBEsol on the mesh": 0.006}, "spin_in_its_sphere_in_HSE06": {"s": 0.001, "p": 0.001}, "isotropic_a_MHz": {"HSE06": -1.1, "DD-PBE0": -1.01, "r²SCAN": -0.96, "PBEsol": -0.86, "PBEsol on the mesh": -0.85}, "axial_b_MHz": {"HSE06": -0.18, "DD-PBE0": -0.19, "r²SCAN": -0.19, "PBEsol": -0.2, "PBEsol on the mesh": -0.2}, "principal_values_in_HSE06_MHz": [-1.46, -0.92, -0.9], "axis_of_b_in_HSE06": "0.00 -0.69 0.72", "quadrupole_coupling_eQVzz/h_MHz": {"HSE06": 9.95, "DD-PBE0": 9.89, "r²SCAN": 9.8, "PBEsol": 9.64, "PBEsol on the mesh": 9.64}, "η_in_HSE06": 0.27}, {"nucleus": "⁶⁹Ga", "count": 2, "place_Å": "1.64 1.88 1.30", "from_the_nearest_atom_with_the_most_spin_Å": 3.2, "neighbours": "4 N at 1.93 to 2.02 Å", "spin_on_each_atom": {"HSE06": 0.009, "DD-PBE0": 0.01, "r²SCAN": 0.011, "PBEsol": 0.012, "PBEsol on the mesh": 0.012}, "spin_in_its_sphere_in_HSE06": {"s": 0.003, "p": 0.006}, "isotropic_a_MHz": {"HSE06": 27.4, "DD-PBE0": 25.1, "r²SCAN": 27.8, "PBEsol": 25.2, "PBEsol on the mesh": 24.7}, "axial_b_MHz": {"HSE06": 2.0, "DD-PBE0": 2.24, "r²SCAN": 2.42, "PBEsol": 2.84, "PBEsol on the mesh": 2.78}, "principal_values_in_HSE06_MHz": [31.4, 25.5, 25.3], "axis_of_b_in_HSE06": "0.76 0.42 0.50", "quadrupole_coupling_eQVzz/h_MHz": {"HSE06": 27.0, "DD-PBE0": 26.9, "r²SCAN": 25.8, "PBEsol": 25.9, "PBEsol on the mesh": 26.0}, "η_in_HSE06": 0.2}, {"nucleus": "⁶⁹Ga", "count": 2, "place_Å": "1.57 3.72 -1.26", "from_the_nearest_atom_with_the_most_spin_Å": 3.2, "neighbours": "4 N at 1.92 to 2.03 Å", "spin_on_each_atom": {"HSE06": 0.008, "DD-PBE0": 0.008, "r²SCAN": 0.009, "PBEsol": 0.01, "PBEsol on the mesh": 0.01}, "spin_in_its_sphere_in_HSE06": {"s": 0.003, "p": 0.006}, "isotropic_a_MHz": {"HSE06": 26.3, "DD-PBE0": 24.8, "r²SCAN": 27.2, "PBEsol": 26.3, "PBEsol on the mesh": 26.2}, "axial_b_MHz": {"HSE06": 1.83, "DD-PBE0": 1.99, "r²SCAN": 2.14, "PBEsol": 2.46, "PBEsol on the mesh": 2.43}, "principal_values_in_HSE06_MHz": [29.9, 24.6, 24.3], "axis_of_b_in_HSE06": "0.16 0.94 0.30", "quadrupole_coupling_eQVzz/h_MHz": {"HSE06": 25.0, "DD-PBE0": 24.8, "r²SCAN": 23.9, "PBEsol": 23.6, "PBEsol on the mesh": 23.5}, "η_in_HSE06": 0.16}, {"nucleus": "⁶⁹Ga", "count": 2, "place_Å": "-3.20 0.89 -1.26", "from_the_nearest_atom_with_the_most_spin_Å": 3.2, "neighbours": "4 N at 1.92 to 2.04 Å", "spin_on_each_atom": {"HSE06": 0.008, "DD-PBE0": 0.008, "r²SCAN": 0.009, "PBEsol": 0.01, "PBEsol on the mesh": 0.01}, "spin_in_its_sphere_in_HSE06": {"s": 0.003, "p": 0.006}, "isotropic_a_MHz": {"HSE06": 26.1, "DD-PBE0": 24.9, "r²SCAN": 27.7, "PBEsol": 27.4, "PBEsol on the mesh": 26.8}, "axial_b_MHz": {"HSE06": 1.83, "DD-PBE0": 2.0, "r²SCAN": 2.18, "PBEsol": 2.5, "PBEsol on the mesh": 2.52}, "principal_values_in_HSE06_MHz": [29.8, 24.4, 24.2], "axis_of_b_in_HSE06": "0.90 0.34 -0.28", "quadrupole_coupling_eQVzz/h_MHz": {"HSE06": 26.7, "DD-PBE0": 26.5, "r²SCAN": 25.5, "PBEsol": 25.2, "PBEsol on the mesh": 25.2}, "η_in_HSE06": 0.16}, {"nucleus": "⁶⁹Ga", "count": 1, "place_Å": "0.00 -0.89 -3.90", "from_the_nearest_atom_with_the_most_spin_Å": 3.19, "neighbours": "4 N at 1.93 to 2.05 Å", "spin_on_each_atom": {"HSE06": 0.007, "DD-PBE0": 0.007, "r²SCAN": 0.008, "PBEsol": 0.009, "PBEsol on the mesh": 0.008}, "spin_in_its_sphere_in_HSE06": {"s": 0.003, "p": 0.005, "d": -0.001}, "isotropic_a_MHz": {"HSE06": 25.4, "DD-PBE0": 24.2, "r²SCAN": 27.2, "PBEsol": 26.1, "PBEsol on the mesh": 23.6}, "axial_b_MHz": {"HSE06": 1.56, "DD-PBE0": 1.67, "r²SCAN": 1.8, "PBEsol": 2.0, "PBEsol on the mesh": 2.07}, "principal_values_in_HSE06_MHz": [28.6, 23.9, 23.8], "axis_of_b_in_HSE06": "0.00 0.24 0.97", "quadrupole_coupling_eQVzz/h_MHz": {"HSE06": 28.4, "DD-PBE0": 28.1, "r²SCAN": 27.3, "PBEsol": 26.8, "PBEsol on the mesh": 26.9}, "η_in_HSE06": 0.02}, {"nucleus": "⁶⁹Ga", "count": 2, "place_Å": "1.65 -1.84 -1.24", "from_the_nearest_atom_with_the_most_spin_Å": 3.24, "neighbours": "4 N at 1.89 to 2.06 Å", "spin_on_each_atom": {"HSE06": 0.007, "DD-PBE0": 0.008, "r²SCAN": 0.008, "PBEsol": 0.009, "PBEsol on the mesh": 0.009}, "spin_in_its_sphere_in_HSE06": {"s": 0.003, "p": 0.006, "d": -0.001}, "isotropic_a_MHz": {"HSE06": 25.0, "DD-PBE0": 23.5, "r²SCAN": 25.9, "PBEsol": 24.4, "PBEsol on the mesh": 23.0}, "axial_b_MHz": {"HSE06": 1.63, "DD-PBE0": 1.78, "r²SCAN": 1.93, "PBEsol": 2.17, "PBEsol on the mesh": 2.19}, "principal_values_in_HSE06_MHz": [28.3, 23.5, 23.2], "axis_of_b_in_HSE06": "0.73 -0.62 0.29", "quadrupole_coupling_eQVzz/h_MHz": {"HSE06": 31.3, "DD-PBE0": 31.0, "r²SCAN": 29.8, "PBEsol": 29.4, "PBEsol on the mesh": 29.4}, "η_in_HSE06": 0.45}, {"nucleus": "¹⁴N", "count": 1, "place_Å": "0.00 1.04 0.47", "from_the_nearest_atom_with_the_most_spin_Å": 1.76, "neighbours": "1 Mn at 1.76 Å, 2 Ga at 2.02 Å and 1 Mg at 2.14 Å", "spin_on_each_atom": {"HSE06": -0.054, "DD-PBE0": -0.019, "r²SCAN": 0.005, "PBEsol": 0.046, "PBEsol on the mesh": 0.046}, "spin_in_its_sphere_in_HSE06": {"s": -0.004, "p": -0.052}, "isotropic_a_MHz": {"HSE06": -3.19, "DD-PBE0": -2.42, "r²SCAN": -0.99, "PBEsol": -1.23, "PBEsol on the mesh": -1.26}, "core's_part_of_a_in_HSE06_MHz": 1.76, "axial_b_MHz": {"HSE06": -2.54, "DD-PBE0": -2.19, "r²SCAN": -1.88, "PBEsol": -1.57, "PBEsol on the mesh": -1.59}, "principal_values_in_HSE06_MHz": [-8.26, -0.85, -0.46], "axis_of_b_in_HSE06": "0.00 0.00 1.00", "quadrupole_coupling_eQVzz/h_MHz": {"HSE06": 1.54, "DD-PBE0": 1.4, "r²SCAN": 1.28, "PBEsol": 0.93, "PBEsol on the mesh": 0.94}, "η_in_HSE06": 0.93}], "agreement_between_methods": {"about": "Each is against HSE06. The overlap is 1 − Σ|s − s′|/Σ(|s| + |s′|) over all atoms, and is 1 where their spins are the same. The counts and the mean are over the shells above that have a principal value of 5 MHz or more in HSE06, and the mean is of the changes' sizes, in the principal value whose axis lies nearest to that of HSE06's largest.", "DD-PBE0": {"overlap_of_the_atoms'_spins": 0.94, "shells_with_the_same_sign_of_a": "7 of 7", "same_strongest_shell": true, "mean_change_in_the_largest_principal_value_percent": 6}, "r²SCAN": {"overlap_of_the_atoms'_spins": 0.9, "shells_with_the_same_sign_of_a": "7 of 7", "same_strongest_shell": true, "mean_change_in_the_largest_principal_value_percent": 13}, "PBEsol": {"overlap_of_the_atoms'_spins": 0.81, "shells_with_the_same_sign_of_a": "7 of 7", "same_strongest_shell": true, "mean_change_in_the_largest_principal_value_percent": 11}}, "host_crystal": {"space_group": "P6_3mc", "primitive_cell_Å": ["3.1839 0.0000 0.0000", "-1.5920 2.7574 0.0000", "0.0000 0.0000 5.1846"], "supercell_matrix": [[3, -1, 1], [-2, -3, 2], [1, -2, -2]], "nearest_image_Å": 12.6}, "run_times": ["a rough start in PBEsol or PBEsol+U, an HSE06 relaxation, and the couplings in HSE06 and then in the three other methods, and in PBEsol on a mesh, in VASP (156 atoms): 12,617 s on 32 vCPUs (AMD EPYC)."]}